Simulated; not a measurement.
{"series": "Ti in place of an atom near conductors' faces", "what_changes": "the face and the site", "about": "These values are gathered from the members' own records, and the series may have further members that aren't given here. A pair of members is compared in the methods that have both. The methods disagree on it if two put it in opposite orders, each by more than any stated margin, and it's otherwise too close to tell if one is within that margin. Signs are counted likewise. A percentage is null where the mean size is within the margin. Agreement between methods doesn't show that they're right.", "quantities": [{"quantity": "the formation energy at the inner site, in eV", "methods_and_checks": ["Plane-wave PAW DFT in VASP 6.6.1, with its usual datasets at 450 eV. rev-vdW-DF2 made the structures, from the proposals of the learned potential PET-MAD. RPBE, BEEF-vdW and r²SCAN+rVV10 are single points on those, with all lengths scaled to each one's own lattice. The face is an ideal one, in a small cell with no other defect, and energies are electronic unless they say otherwise. The outer site is that element's outermost, and the inner one the deepest that was calculated on the same sublattice, each with its depth under the face's outermost atoms. B, C, N, O, P, S, the halogens, Ga, As, In and Sb are counted from their hydrides less H2, H from H2, Mn from its free atom, and the rest from their solids. Our check against measurements, mostly quoted ones, had only lone atoms in pure metals, with no halogen and only two on a lattice site. It added the interstitials' zero-point energies. For the deepest H's energy against the enthalpy of solution in the bulk, in 14 cases (H), rev-vdW-DF2 was off by a mean 0.11 eV (24% of their mean size), and by 21% in the changes between them, which met our mark. The first figure is 42% in RPBE, 52% in BEEF-vdW and 23% in r²SCAN+rVV10. For the face's state against the deepest, beside the enthalpy of segregation, in 15 cases (C, S, Si and H), rev-vdW-DF2 was off by a mean 0.29 eV (23% of their mean size), and by 56% in the changes between them, which missed our mark. The first figure is 25% in RPBE, 25% in BEEF-vdW and 30% in r²SCAN+rVV10. Those on a lattice site were off by 0.70 eV (50%) and 0.75 eV (79%), against measurements that we had marked beforehand as weak."], "members": [{"member": "Al at 0.0 and 4.1 Å in CoAl(110)", "rev-vdW-DF2": -0.07, "RPBE": -0.01, "BEEF-vdW": 0.04, "r²SCAN+rVV10": 0.07}, {"member": "Al at 0.0 and 4.2 Å in NiAl(110)"}, {"member": "Al at 0.0 and 4.2 Å in RuAl(110)"}, {"member": "Al at 0.0 and 4.3 Å in RhAl(110)"}, {"member": "Al at 0.0 and 4.4 Å in IrAl(110)", "rev-vdW-DF2": -0.04, "RPBE": 0.01, "BEEF-vdW": 0.05, "r²SCAN+rVV10": -0.01}, {"member": "Al at 0.0 and 4.7 Å in Al(111)", "rev-vdW-DF2": -1.25, "RPBE": -1.2, "BEEF-vdW": -1.26, "r²SCAN+rVV10": -1.34}, {"member": "Al at 0.0 and 4.7 Å in θ-CuAl₂(001)", "rev-vdW-DF2": -0.3}, {"member": "Al at 0.0 and 4.9 Å in Al₃Sc(111)", "note": "The state at 0.0 Å wasn't fully relaxed, and has a force of 0.08 eV/Å. The state at 0.0 Å is 0.04 eV lower with spin in rev-vdW-DF2, with a moment of 1.7 μB. Every method's energy includes that gain, and the structure wasn't relaxed with it.", "RPBE": 0.8}, {"member": "Al at 0.0 and 5.3 Å in Al₃Ta(110)", "rev-vdW-DF2": 0.6}, {"member": "Al at 0.0 and 5.4 Å in Al₃Ti(110)"}, {"member": "Al at 0.0 and 5.5 Å in γ-TiAl(110)"}, {"member": "Al at 0.0 and 5.7 Å in NiAl(100)", "note": "The clean slab may be a magnet, as its test with spin gave no usable energy.", "rev-vdW-DF2": 0.5, "RPBE": 0.5, "r²SCAN+rVV10": 0.6}, {"member": "Al at 0.0 and 5.8 Å in RuAl(100)"}, {"member": "Co at 0.0 and 3.8 Å in CoSi₂(110)", "note": "At 3.8 Å the guest lies 0.9 Å off the site, beside or over the vacancy, rather than in it. The state at 1.9 Å isn't the lowest that was found. A structure with the guest over 2.4 Å from the site lies 0.93 eV lower, in rev-vdW-DF2 on the structures' mesh, and such structures weren't sought for themselves. The state at 3.8 Å isn't the lowest that was found. A structure with the guest over 2.4 Å from the site lies 0.71 eV lower, in rev-vdW-DF2 on the structures' mesh, and such structures weren't sought for themselves.", "rev-vdW-DF2": 1.91, "RPBE": 1.83, "BEEF-vdW": 1.76, "r²SCAN+rVV10": 1.93}, {"member": "Co at 0.0 and 4.0 Å in Co(0001)"}, {"member": "Co at 0.1 and 4.3 Å in CoSi(100)", "note": "The clean slab may be a magnet, as its test with spin gave no usable energy.", "rev-vdW-DF2": 1.4, "RPBE": 1.39, "BEEF-vdW": 1.42, "r²SCAN+rVV10": 1.53}, {"member": "Co at 0.2 and 4.1 Å in CoAl(110)", "rev-vdW-DF2": 1.65, "RPBE": 1.54, "BEEF-vdW": 1.64, "r²SCAN+rVV10": 1.81}, {"member": "Co at 0.7 and 3.8 Å in CoSi₂(111)", "note": "The state at 3.8 Å isn't the lowest that was found. A structure with the guest over 2.4 Å from the site lies 0.20 eV lower, in rev-vdW-DF2 on the structures' mesh, and such structures weren't sought for themselves.", "rev-vdW-DF2": 1.67, "RPBE": 1.53, "BEEF-vdW": 1.54, "r²SCAN+rVV10": 1.51}, {"member": "Cu at 0.0 and 3.7 Å in Cu(110)", "BEEF-vdW": 0.3}, {"member": "Cu at 0.0 and 4.1 Å in Cu(111)"}, {"member": "Cu at 0.0 and 5.4 Å in Cu(100)", "note": "The state at 0.0 Å is 0.03 eV lower with spin in rev-vdW-DF2, with a moment of 1.4 μB. Every method's energy includes that gain, and the structure wasn't relaxed with it.", "rev-vdW-DF2": 0.07}, {"member": "Cu at 1.0 and 3.5 Å in θ-CuAl₂(001)", "rev-vdW-DF2": 1.2, "RPBE": 1.2, "BEEF-vdW": 1.2, "r²SCAN+rVV10": 1.53}, {"member": "Ir at 0.0 and 3.8 Å in Ir(100)", "rev-vdW-DF2": -2.4, "RPBE": -2.32, "BEEF-vdW": -2.32, "r²SCAN+rVV10": -2.59}, {"member": "Ir at 0.0 and 4.4 Å in Ir(111)", "rev-vdW-DF2": -2.7, "RPBE": -2.6, "BEEF-vdW": -2.61, "r²SCAN+rVV10": -2.91}, {"member": "Ir at 0.0 and 4.6 Å in Ir(211)", "rev-vdW-DF2": -2.51, "RPBE": -2.42, "BEEF-vdW": -2.43, "r²SCAN+rVV10": -2.71}, {"member": "Ir at 0.3 and 4.4 Å in IrAl(110)", "rev-vdW-DF2": 1.54, "RPBE": 1.53, "BEEF-vdW": 1.62, "r²SCAN+rVV10": 1.76}, {"member": "Ir at 0.6 and 3.5 Å in IrSi(011)", "RPBE": -0.03, "BEEF-vdW": 0.02, "r²SCAN+rVV10": -0.09}, {"member": "Mo at 0.0 and 4.0 Å in Mo(321)"}, {"member": "Mo at 0.0 and 4.4 Å in Mo(110)"}, {"member": "Mo at 0.0 and 4.6 Å in Mo(100)", "note": "The state at 0.0 Å has a whole plane of the film shifted sideways by 0.3 Å, so its energy may depend on the slab's size."}, {"member": "Mo at 0.0 and 5.2 Å in Mo(111)"}, {"member": "Mo at 0.1 and 4.6 Å in tetragonal MoSi₂(110)"}, {"member": "Mo at 0.6 and 4.1 Å in Mo₃Si(110)"}, {"member": "Mo at 1.1 and 5.0 Å in tetragonal MoSi₂(112)"}, {"member": "Mo at 1.2 and 4.6 Å in hexagonal MoSi₂(10-11)"}, {"member": "N at 0.0 and 4.3 Å in TiN(100)", "note": "At 0.0 Å the guest lies 1.3 Å off the site, beside or over the vacancy, rather than in it. At 4.3 Å the guest lies 1.0 Å off the site, beside or over the vacancy, rather than in it. The state at 0.0 Å is 0.07 eV lower with spin in rev-vdW-DF2, with a moment of 2.3 μB. Every method's energy includes that gain, and the structure wasn't relaxed with it. The state at 0.0 Å isn't the lowest that was found. A structure with the guest over 2.4 Å from the site lies 0.41 eV lower, in rev-vdW-DF2 on the structures' mesh, and such structures weren't sought for themselves. The state at 2.1 Å isn't the lowest that was found. A structure with one of the film's atoms moved by over 1.5 Å lies 4.33 eV lower, in rev-vdW-DF2 on the structures' mesh, and such structures weren't sought for themselves. The state at 4.3 Å may be a magnet, as its test with spin gave no usable energy.", "rev-vdW-DF2": 8.7, "RPBE": 8.02, "BEEF-vdW": 8.37, "r²SCAN+rVV10": 9.32}, {"member": "N at 0.0 and 4.8 Å in ε-TaN(10-11)", "note": "At 0.0 Å the guest lies 1.5 Å off the site, beside or over the vacancy, rather than in it. At 4.8 Å the guest lies 1.0 Å off the site, beside or over the vacancy, rather than in it. The state at 0.0 Å is 0.02 eV lower with spin in rev-vdW-DF2, with a moment of 1.2 μB. Every method's energy includes that gain, and the structure wasn't relaxed with it. The state at 4.8 Å isn't the lowest that was found. A structure with one of the film's atoms moved by over 1.5 Å lies 2.91 eV lower, in rev-vdW-DF2 on the structures' mesh, and such structures weren't sought for themselves.", "rev-vdW-DF2": 8.42, "RPBE": 7.82, "BEEF-vdW": 8.19, "r²SCAN+rVV10": 8.91}, {"member": "Nb at 0.0 and 4.6 Å in Nb(110)", "rev-vdW-DF2": 0.06, "RPBE": 0.07, "BEEF-vdW": 0.08, "r²SCAN+rVV10": 0.07}, {"member": "Nb at 0.7 and 4.1 Å in NbSi₂(10-12)", "rev-vdW-DF2": 0.04, "BEEF-vdW": 0.1}, {"member": "Ni at 0.0 and 4.0 Å in Ni(111)", "rev-vdW-DF2": -1.56, "RPBE": -1.39, "BEEF-vdW": -1.44, "r²SCAN+rVV10": -1.21}, {"member": "Ni at 0.0 and 4.4 Å in δ-Ni₂Si(100)", "note": "The clean slab may be a magnet, as its test with spin gave no usable energy. The state at 0.7 Å has one of the film's atoms 1.2 Å off its site, so its energy includes that rearrangement."}, {"member": "Ni at 0.0 and 5.2 Å in Ni(100)", "rev-vdW-DF2": -1.58, "RPBE": -1.42, "BEEF-vdW": -1.46, "r²SCAN+rVV10": -1.26}, {"member": "Ni at 0.1 and 5.0 Å in NiSi(010)", "note": "At 0.1 Å the guest lies 0.9 Å off the site, beside or over the vacancy, rather than in it. The state at 1.6 Å has one of the film's atoms 1.2 Å off its site, so its energy includes that rearrangement.", "rev-vdW-DF2": 1.34, "RPBE": 1.31, "BEEF-vdW": 1.28, "r²SCAN+rVV10": 1.51}, {"member": "Ni at 0.2 and 4.2 Å in NiAl(110)", "rev-vdW-DF2": 1.62, "RPBE": 1.55, "BEEF-vdW": 1.58, "r²SCAN+rVV10": 1.77}, {"member": "Ni at 0.3 and 4.0 Å in NiSi(111)", "note": "At 0.3 Å the guest lies 1.3 Å off the site, beside or over the vacancy, rather than in it. The state at 0.5 Å has one of the film's atoms 1.5 Å off its site, so its energy includes that rearrangement. The state at 0.5 Å isn't the lowest that was found. A structure with one of the film's atoms moved by over 1.5 Å lies 0.18 eV lower, in rev-vdW-DF2 on the structures' mesh, and such structures weren't sought for themselves.", "rev-vdW-DF2": 1.12, "r²SCAN+rVV10": 1.28}, {"member": "Ni at 0.7 and 3.8 Å in NiSi₂(111)", "note": "The state at 3.8 Å has a whole plane of the film shifted sideways by 0.4 Å, so its energy may depend on the slab's size.", "rev-vdW-DF2": 1.79, "RPBE": 1.79, "BEEF-vdW": 1.66, "r²SCAN+rVV10": 2.28}, {"member": "Ni at 1.4 and 4.3 Å in NiAl(100)", "note": "The clean slab may be a magnet, as its test with spin gave no usable energy. The state at 1.4 Å isn't the lowest that was found. A structure with one of the film's atoms moved by over 1.5 Å lies 0.07 eV lower, in rev-vdW-DF2 on the structures' mesh, and such structures weren't sought for themselves.", "rev-vdW-DF2": 1.88, "RPBE": 1.81, "BEEF-vdW": 1.85, "r²SCAN+rVV10": 2.12}, {"member": "Pd at 0.0 and 3.9 Å in Pd(100)", "rev-vdW-DF2": -3.36, "RPBE": -3.22, "BEEF-vdW": -3.16, "r²SCAN+rVV10": -3.5}, {"member": "Pd at 0.0 and 4.5 Å in Pd(111)", "rev-vdW-DF2": -3.38, "RPBE": -3.23, "BEEF-vdW": -3.16, "r²SCAN+rVV10": -3.51}, {"member": "Pt at 0.0 and 4.6 Å in Pt(111)", "rev-vdW-DF2": -4.0, "RPBE": -3.9, "BEEF-vdW": -3.82, "r²SCAN+rVV10": -4.29}, {"member": "Pt at 1.0 and 4.0 Å in PtSi(011)"}, {"member": "Rh at 0.0 and 3.7 Å in Rh(100)", "rev-vdW-DF2": -2.22, "RPBE": -2.17, "BEEF-vdW": -2.19, "r²SCAN+rVV10": -2.34}, {"member": "Rh at 0.0 and 4.3 Å in Rh(111)", "rev-vdW-DF2": -2.39, "RPBE": -2.32, "BEEF-vdW": -2.35, "r²SCAN+rVV10": -2.54}, {"member": "Rh at 0.0 and 4.5 Å in Rh(211)", "rev-vdW-DF2": -2.25, "RPBE": -2.18, "BEEF-vdW": -2.21, "r²SCAN+rVV10": -2.37}, {"member": "Rh at 0.0 and 5.2 Å in Rh(110)", "rev-vdW-DF2": -2.49, "RPBE": -2.42, "BEEF-vdW": -2.46, "r²SCAN+rVV10": -2.65}, {"member": "Rh at 0.2 and 4.3 Å in RhAl(110)", "rev-vdW-DF2": 2.37, "RPBE": 2.32, "BEEF-vdW": 2.37, "r²SCAN+rVV10": 2.54}, {"member": "Rh at 0.5 and 3.3 Å in MnP-type RhSi(011)", "rev-vdW-DF2": 0.8}, {"member": "Ru at 0.0 and 3.9 Å in Ru(10-15)", "rev-vdW-DF2": -1.22, "RPBE": -1.17, "BEEF-vdW": -1.21, "r²SCAN+rVV10": -1.3}, {"member": "Ru at 0.0 and 4.2 Å in Ru(0001)"}, {"member": "Ru at 0.0 and 4.2 Å in RuAl(110)", "rev-vdW-DF2": -0.06, "RPBE": -0.05, "BEEF-vdW": -0.01}, {"member": "Ru at 0.0 and 4.4 Å in Ru(10-11)", "BEEF-vdW": -1.1, "r²SCAN+rVV10": -1.16}, {"member": "Ru at 0.0 and 4.6 Å in Ru(10-10)", "rev-vdW-DF2": -1.1, "r²SCAN+rVV10": -1.16}, {"member": "Ru at 0.2 and 4.2 Å in CsCl-type RuSi(110)", "rev-vdW-DF2": 0.9, "RPBE": 1.0}, {"member": "Ru at 1.3 and 4.3 Å in RuAl(100)", "RPBE": -0.09, "BEEF-vdW": -0.05}, {"member": "Sc at 0.0 and 4.8 Å in ScSi(010)", "BEEF-vdW": 0.4}, {"member": "Sc at 0.2 and 4.9 Å in Al₃Sc(111)"}, {"member": "Si at 0.0 and 3.2 Å in Mo₃Si(110)"}, {"member": "Si at 0.0 and 3.8 Å in CoSi₂(110)"}, {"member": "Si at 0.0 and 4.1 Å in NbSi₂(10-12)", "BEEF-vdW": 1.0}, {"member": "Si at 0.0 and 4.2 Å in CsCl-type RuSi(110)"}, {"member": "Si at 0.0 and 4.2 Å in MnP-type RhSi(011)", "rev-vdW-DF2": 1.06, "BEEF-vdW": 1.08}, {"member": "Si at 0.0 and 4.2 Å in TaSi₂(10-12)"}, {"member": "Si at 0.0 and 4.4 Å in C54-TiSi₂(111)", "note": "At 0.0 Å the guest lies 2.3 Å off the site, beside or over the vacancy, rather than in it.", "BEEF-vdW": 0.8}, {"member": "Si at 0.0 and 4.4 Å in CoSi(100)", "note": "The clean slab may be a magnet, as its test with spin gave no usable energy."}, {"member": "Si at 0.0 and 4.4 Å in tetragonal MoSi₂(112)"}, {"member": "Si at 0.0 and 4.4 Å in tetragonal WSi₂(112)"}, {"member": "Si at 0.0 and 4.5 Å in IrSi(011)", "note": "The state at 1.5 Å has a whole plane of the film shifted sideways by 0.3 Å, so its energy may depend on the slab's size. The state at 4.5 Å has a whole plane of the film shifted sideways by 0.5 Å, so its energy may depend on the slab's size."}, {"member": "Si at 0.0 and 4.5 Å in hexagonal MoSi₂(10-11)", "r²SCAN+rVV10": 0.5}, {"member": "Si at 0.0 and 4.5 Å in tetragonal MoSi₂(110)"}, {"member": "Si at 0.0 and 4.6 Å in C54-TiSi₂(131)"}, {"member": "Si at 0.0 and 4.6 Å in NiSi₂(111)", "note": "At 0.0 Å the guest lies 2.1 Å off the site, beside or over the vacancy, rather than in it."}, {"member": "Si at 0.0 and 4.9 Å in NiSi(111)", "RPBE": 0.5}, {"member": "Si at 0.0 and 5.0 Å in NiSi(010)"}, {"member": "Si at 0.0 and 5.0 Å in TiSi(210)", "rev-vdW-DF2": 2.63, "RPBE": 2.63, "BEEF-vdW": 2.66, "r²SCAN+rVV10": 2.86}, {"member": "Si at 0.0 and 5.1 Å in PtSi(011)", "note": "The state at 0.0 Å is 0.02 eV lower with spin in rev-vdW-DF2, with a moment of 0.8 μB. Every method's energy includes that gain, and the structure wasn't relaxed with it."}, {"member": "Si at 0.0 and 5.1 Å in Ti₅Si₃(0001)", "rev-vdW-DF2": 3.0, "RPBE": 3.0, "BEEF-vdW": 3.03, "r²SCAN+rVV10": 3.23}, {"member": "Si at 0.0 and 5.4 Å in C49-TiSi₂(021)", "note": "The state at 0.0 Å isn't the lowest that was found. A structure with the guest over 2.4 Å from the site lies 0.28 eV lower, in rev-vdW-DF2 on the structures' mesh, and such structures weren't sought for themselves.", "rev-vdW-DF2": 0.6, "BEEF-vdW": 0.6}, {"member": "Si at 0.0 and 5.6 Å in ZrSi₂(021)", "note": "At 5.6 Å the guest lies 0.9 Å off the site, beside or over the vacancy, rather than in it. The state at 0.0 Å is 0.12 eV lower with spin in rev-vdW-DF2, with a moment of 1.6 μB. Every method's energy includes that gain, and the structure wasn't relaxed with it.", "rev-vdW-DF2": 1.12, "r²SCAN+rVV10": 1.06}, {"member": "Si at 0.0 and 6.1 Å in CoSi₂(111)", "note": "At 0.0 Å the guest lies 2.0 Å off the site, beside or over the vacancy, rather than in it.", "r²SCAN+rVV10": -0.04}, {"member": "Si at 0.4 and 5.4 Å in ScSi(010)", "note": "The state at 0.4 Å is 0.08 eV lower with spin in rev-vdW-DF2, with a moment of 2.7 μB. Every method's energy includes that gain, and the structure wasn't relaxed with it. The state at 2.1 Å has one of the film's atoms 1.4 Å off its site, so its energy includes that rearrangement. The state at 5.4 Å may be a magnet, as its test with spin gave no usable energy.", "rev-vdW-DF2": 3.12, "RPBE": 3.0, "BEEF-vdW": 3.06, "r²SCAN+rVV10": 3.32}, {"member": "Si at 0.6 and 3.5 Å in δ-Ni₂Si(100)", "note": "The clean slab may be a magnet, as its test with spin gave no usable energy.", "rev-vdW-DF2": 0.6}, {"member": "Ta at 0.0 and 4.6 Å in Ta(110)"}, {"member": "Ta at 0.6 and 3.7 Å in ε-TaN(10-11)", "r²SCAN+rVV10": -1.08}, {"member": "Ta at 0.8 and 4.2 Å in TaSi₂(10-12)"}, {"member": "Ta at 1.3 and 4.0 Å in Al₃Ta(110)", "RPBE": -0.3}, {"member": "W at 0.0 and 4.4 Å in W(110)", "BEEF-vdW": -0.8}, {"member": "W at 0.0 and 4.6 Å in W(100)"}, {"member": "W at 1.2 and 5.1 Å in tetragonal WSi₂(112)"}, {"member": "Zr at 1.1 and 4.6 Å in ZrSi₂(021)"}]}, {"quantity": "the energy at the outer site over that at the inner, in eV", "methods_and_checks": ["Plane-wave PAW DFT in VASP 6.6.1, with its usual datasets at 450 eV. rev-vdW-DF2 made the structures, from the proposals of the learned potential PET-MAD. RPBE, BEEF-vdW and r²SCAN+rVV10 are single points on those, with all lengths scaled to each one's own lattice. The face is an ideal one, in a small cell with no other defect, and energies are electronic unless they say otherwise. The outer site is that element's outermost, and the inner one the deepest that was calculated on the same sublattice, each with its depth under the face's outermost atoms. B, C, N, O, P, S, the halogens, Ga, As, In and Sb are counted from their hydrides less H2, H from H2, Mn from its free atom, and the rest from their solids. Our check against measurements, mostly quoted ones, had only lone atoms in pure metals, with no halogen and only two on a lattice site. It added the interstitials' zero-point energies. For the deepest H's energy against the enthalpy of solution in the bulk, in 14 cases (H), rev-vdW-DF2 was off by a mean 0.11 eV (24% of their mean size), and by 21% in the changes between them, which met our mark. The first figure is 42% in RPBE, 52% in BEEF-vdW and 23% in r²SCAN+rVV10. For the face's state against the deepest, beside the enthalpy of segregation, in 15 cases (C, S, Si and H), rev-vdW-DF2 was off by a mean 0.29 eV (23% of their mean size), and by 56% in the changes between them, which missed our mark. The first figure is 25% in RPBE, 25% in BEEF-vdW and 30% in r²SCAN+rVV10. Those on a lattice site were off by 0.70 eV (50%) and 0.75 eV (79%), against measurements that we had marked beforehand as weak."], "members": [{"member": "Al at 0.0 and 4.1 Å in CoAl(110)", "RPBE": 0.08, "BEEF-vdW": 0.06, "r²SCAN+rVV10": 0.03}, {"member": "Al at 0.0 and 4.2 Å in NiAl(110)", "RPBE": 0.07, "BEEF-vdW": 0.05, "r²SCAN+rVV10": 0.03}, {"member": "Al at 0.0 and 4.2 Å in RuAl(110)", "RPBE": 0.3}, {"member": "Al at 0.0 and 4.3 Å in RhAl(110)", "RPBE": 0.1, "BEEF-vdW": 0.1, "r²SCAN+rVV10": 0.09}, {"member": "Al at 0.0 and 4.4 Å in IrAl(110)", "rev-vdW-DF2": 0.1, "RPBE": 0.01, "BEEF-vdW": 0.03, "r²SCAN+rVV10": 0.0}, {"member": "Al at 0.0 and 4.7 Å in Al(111)"}, {"member": "Al at 0.0 and 4.7 Å in θ-CuAl₂(001)", "rev-vdW-DF2": 0.6}, {"member": "Al at 0.0 and 4.9 Å in Al₃Sc(111)", "note": "The state at 0.0 Å wasn't fully relaxed, and has a force of 0.08 eV/Å. The state at 0.0 Å is 0.04 eV lower with spin in rev-vdW-DF2, with a moment of 1.7 μB. Every method's energy includes that gain, and the structure wasn't relaxed with it.", "RPBE": 0.14, "BEEF-vdW": 0.1}, {"member": "Al at 0.0 and 5.3 Å in Al₃Ta(110)"}, {"member": "Al at 0.0 and 5.4 Å in Al₃Ti(110)", "rev-vdW-DF2": 0.38, "BEEF-vdW": 0.29, "r²SCAN+rVV10": 0.38}, {"member": "Al at 0.0 and 5.5 Å in γ-TiAl(110)", "rev-vdW-DF2": 0.1, "RPBE": -0.01, "BEEF-vdW": -0.01, "r²SCAN+rVV10": -0.01}, {"member": "Al at 0.0 and 5.7 Å in NiAl(100)", "note": "The clean slab may be a magnet, as its test with spin gave no usable energy.", "RPBE": -0.2}, {"member": "Al at 0.0 and 5.8 Å in RuAl(100)", "BEEF-vdW": 0.39, "r²SCAN+rVV10": 0.52}, {"member": "Co at 0.0 and 3.8 Å in CoSi₂(110)", "note": "At 3.8 Å the guest lies 0.9 Å off the site, beside or over the vacancy, rather than in it. The state at 1.9 Å isn't the lowest that was found. A structure with the guest over 2.4 Å from the site lies 0.93 eV lower, in rev-vdW-DF2 on the structures' mesh, and such structures weren't sought for themselves. The state at 3.8 Å isn't the lowest that was found. A structure with the guest over 2.4 Å from the site lies 0.71 eV lower, in rev-vdW-DF2 on the structures' mesh, and such structures weren't sought for themselves.", "rev-vdW-DF2": -1.62, "RPBE": -1.51, "BEEF-vdW": -1.53, "r²SCAN+rVV10": -1.87}, {"member": "Co at 0.0 and 4.0 Å in Co(0001)", "RPBE": -0.09, "BEEF-vdW": -0.1}, {"member": "Co at 0.1 and 4.3 Å in CoSi(100)", "note": "The clean slab may be a magnet, as its test with spin gave no usable energy.", "RPBE": -1.01, "r²SCAN+rVV10": -1.38}, {"member": "Co at 0.2 and 4.1 Å in CoAl(110)", "RPBE": -1.02, "r²SCAN+rVV10": -1.46}, {"member": "Co at 0.7 and 3.8 Å in CoSi₂(111)", "note": "The state at 3.8 Å isn't the lowest that was found. A structure with the guest over 2.4 Å from the site lies 0.20 eV lower, in rev-vdW-DF2 on the structures' mesh, and such structures weren't sought for themselves.", "rev-vdW-DF2": -0.76}, {"member": "Cu at 0.0 and 3.7 Å in Cu(110)", "rev-vdW-DF2": 0.4}, {"member": "Cu at 0.0 and 4.1 Å in Cu(111)"}, {"member": "Cu at 0.0 and 5.4 Å in Cu(100)", "note": "The state at 0.0 Å is 0.03 eV lower with spin in rev-vdW-DF2, with a moment of 1.4 μB. Every method's energy includes that gain, and the structure wasn't relaxed with it."}, {"member": "Cu at 1.0 and 3.5 Å in θ-CuAl₂(001)"}, {"member": "Ir at 0.0 and 3.8 Å in Ir(100)", "r²SCAN+rVV10": 0.14}, {"member": "Ir at 0.0 and 4.4 Å in Ir(111)", "RPBE": 0.3, "BEEF-vdW": 0.3}, {"member": "Ir at 0.0 and 4.6 Å in Ir(211)", "rev-vdW-DF2": -0.01, "r²SCAN+rVV10": 0.03}, {"member": "Ir at 0.3 and 4.4 Å in IrAl(110)", "rev-vdW-DF2": -1.26, "RPBE": -1.15, "BEEF-vdW": -1.12, "r²SCAN+rVV10": -1.47}, {"member": "Ir at 0.6 and 3.5 Å in IrSi(011)", "RPBE": 0.38}, {"member": "Mo at 0.0 and 4.0 Å in Mo(321)", "rev-vdW-DF2": -0.07, "RPBE": -0.01, "BEEF-vdW": -0.03, "r²SCAN+rVV10": -0.05}, {"member": "Mo at 0.0 and 4.4 Å in Mo(110)", "rev-vdW-DF2": -0.09, "RPBE": -0.06, "BEEF-vdW": -0.08, "r²SCAN+rVV10": -0.1}, {"member": "Mo at 0.0 and 4.6 Å in Mo(100)", "note": "The state at 0.0 Å has a whole plane of the film shifted sideways by 0.3 Å, so its energy may depend on the slab's size.", "r²SCAN+rVV10": -0.5}, {"member": "Mo at 0.0 and 5.2 Å in Mo(111)", "RPBE": -0.2, "BEEF-vdW": -0.2}, {"member": "Mo at 0.1 and 4.6 Å in tetragonal MoSi₂(110)", "BEEF-vdW": -0.76}, {"member": "Mo at 0.6 and 4.1 Å in Mo₃Si(110)", "r²SCAN+rVV10": -0.3}, {"member": "Mo at 1.1 and 5.0 Å in tetragonal MoSi₂(112)"}, {"member": "Mo at 1.2 and 4.6 Å in hexagonal MoSi₂(10-11)", "rev-vdW-DF2": 0.09, "RPBE": 0.08, "BEEF-vdW": 0.09, "r²SCAN+rVV10": 0.07}, {"member": "N at 0.0 and 4.3 Å in TiN(100)", "note": "At 0.0 Å the guest lies 1.3 Å off the site, beside or over the vacancy, rather than in it. At 4.3 Å the guest lies 1.0 Å off the site, beside or over the vacancy, rather than in it. The state at 0.0 Å is 0.07 eV lower with spin in rev-vdW-DF2, with a moment of 2.3 μB. Every method's energy includes that gain, and the structure wasn't relaxed with it. The state at 0.0 Å isn't the lowest that was found. A structure with the guest over 2.4 Å from the site lies 0.41 eV lower, in rev-vdW-DF2 on the structures' mesh, and such structures weren't sought for themselves. The state at 2.1 Å isn't the lowest that was found. A structure with one of the film's atoms moved by over 1.5 Å lies 4.33 eV lower, in rev-vdW-DF2 on the structures' mesh, and such structures weren't sought for themselves. The state at 4.3 Å may be a magnet, as its test with spin gave no usable energy.", "rev-vdW-DF2": -4.02, "RPBE": -3.85, "BEEF-vdW": -3.95, "r²SCAN+rVV10": -4.32}, {"member": "N at 0.0 and 4.8 Å in ε-TaN(10-11)", "note": "At 0.0 Å the guest lies 1.5 Å off the site, beside or over the vacancy, rather than in it. At 4.8 Å the guest lies 1.0 Å off the site, beside or over the vacancy, rather than in it. The state at 0.0 Å is 0.02 eV lower with spin in rev-vdW-DF2, with a moment of 1.2 μB. Every method's energy includes that gain, and the structure wasn't relaxed with it. The state at 4.8 Å isn't the lowest that was found. A structure with one of the film's atoms moved by over 1.5 Å lies 2.91 eV lower, in rev-vdW-DF2 on the structures' mesh, and such structures weren't sought for themselves.", "rev-vdW-DF2": -5.74, "RPBE": -5.46, "BEEF-vdW": -5.59, "r²SCAN+rVV10": -6.09}, {"member": "Nb at 0.0 and 4.6 Å in Nb(110)"}, {"member": "Nb at 0.7 and 4.1 Å in NbSi₂(10-12)", "BEEF-vdW": -0.14}, {"member": "Ni at 0.0 and 4.0 Å in Ni(111)", "rev-vdW-DF2": 0.08}, {"member": "Ni at 0.0 and 4.4 Å in δ-Ni₂Si(100)", "note": "The clean slab may be a magnet, as its test with spin gave no usable energy. The state at 0.7 Å has one of the film's atoms 1.2 Å off its site, so its energy includes that rearrangement.", "rev-vdW-DF2": -0.06, "RPBE": 0.0, "BEEF-vdW": -0.04}, {"member": "Ni at 0.0 and 5.2 Å in Ni(100)", "rev-vdW-DF2": 0.02}, {"member": "Ni at 0.1 and 5.0 Å in NiSi(010)", "note": "At 0.1 Å the guest lies 0.9 Å off the site, beside or over the vacancy, rather than in it. The state at 1.6 Å has one of the film's atoms 1.2 Å off its site, so its energy includes that rearrangement.", "rev-vdW-DF2": -1.18, "RPBE": -1.1, "BEEF-vdW": -1.1, "r²SCAN+rVV10": -1.49}, {"member": "Ni at 0.2 and 4.2 Å in NiAl(110)", "RPBE": -0.52, "BEEF-vdW": -0.5, "r²SCAN+rVV10": -0.72}, {"member": "Ni at 0.3 and 4.0 Å in NiSi(111)", "note": "At 0.3 Å the guest lies 1.3 Å off the site, beside or over the vacancy, rather than in it. The state at 0.5 Å has one of the film's atoms 1.5 Å off its site, so its energy includes that rearrangement. The state at 0.5 Å isn't the lowest that was found. A structure with one of the film's atoms moved by over 1.5 Å lies 0.18 eV lower, in rev-vdW-DF2 on the structures' mesh, and such structures weren't sought for themselves."}, {"member": "Ni at 0.7 and 3.8 Å in NiSi₂(111)", "note": "The state at 3.8 Å has a whole plane of the film shifted sideways by 0.4 Å, so its energy may depend on the slab's size.", "rev-vdW-DF2": -0.76, "RPBE": -0.7}, {"member": "Ni at 1.4 and 4.3 Å in NiAl(100)", "note": "The clean slab may be a magnet, as its test with spin gave no usable energy. The state at 1.4 Å isn't the lowest that was found. A structure with one of the film's atoms moved by over 1.5 Å lies 0.07 eV lower, in rev-vdW-DF2 on the structures' mesh, and such structures weren't sought for themselves.", "r²SCAN+rVV10": -0.72}, {"member": "Pd at 0.0 and 3.9 Å in Pd(100)"}, {"member": "Pd at 0.0 and 4.5 Å in Pd(111)"}, {"member": "Pt at 0.0 and 4.6 Å in Pt(111)", "BEEF-vdW": 0.89}, {"member": "Pt at 1.0 and 4.0 Å in PtSi(011)"}, {"member": "Rh at 0.0 and 3.7 Å in Rh(100)"}, {"member": "Rh at 0.0 and 4.3 Å in Rh(111)"}, {"member": "Rh at 0.0 and 4.5 Å in Rh(211)", "rev-vdW-DF2": 0.07, "r²SCAN+rVV10": 0.09}, {"member": "Rh at 0.0 and 5.2 Å in Rh(110)", "rev-vdW-DF2": 0.02, "r²SCAN+rVV10": 0.03}, {"member": "Rh at 0.2 and 4.3 Å in RhAl(110)", "rev-vdW-DF2": -0.7}, {"member": "Rh at 0.5 and 3.3 Å in MnP-type RhSi(011)"}, {"member": "Ru at 0.0 and 3.9 Å in Ru(10-15)", "RPBE": -0.29, "BEEF-vdW": -0.29}, {"member": "Ru at 0.0 and 4.2 Å in Ru(0001)", "RPBE": -0.4, "BEEF-vdW": -0.39}, {"member": "Ru at 0.0 and 4.2 Å in RuAl(110)", "rev-vdW-DF2": -0.69, "BEEF-vdW": -0.52}, {"member": "Ru at 0.0 and 4.4 Å in Ru(10-11)", "rev-vdW-DF2": -0.4, "RPBE": -0.29}, {"member": "Ru at 0.0 and 4.6 Å in Ru(10-10)"}, {"member": "Ru at 0.2 and 4.2 Å in CsCl-type RuSi(110)", "rev-vdW-DF2": -1.06, "RPBE": -1.02, "BEEF-vdW": -1.01, "r²SCAN+rVV10": -1.31}, {"member": "Ru at 1.3 and 4.3 Å in RuAl(100)", "rev-vdW-DF2": 0.72, "BEEF-vdW": 0.76}, {"member": "Sc at 0.0 and 4.8 Å in ScSi(010)", "RPBE": 0.3}, {"member": "Sc at 0.2 and 4.9 Å in Al₃Sc(111)", "BEEF-vdW": -0.14}, {"member": "Si at 0.0 and 3.2 Å in Mo₃Si(110)", "rev-vdW-DF2": 0.5}, {"member": "Si at 0.0 and 3.8 Å in CoSi₂(110)"}, {"member": "Si at 0.0 and 4.1 Å in NbSi₂(10-12)", "RPBE": 0.2}, {"member": "Si at 0.0 and 4.2 Å in CsCl-type RuSi(110)", "BEEF-vdW": 0.5, "r²SCAN+rVV10": 0.6}, {"member": "Si at 0.0 and 4.2 Å in MnP-type RhSi(011)"}, {"member": "Si at 0.0 and 4.2 Å in TaSi₂(10-12)"}, {"member": "Si at 0.0 and 4.4 Å in C54-TiSi₂(111)", "note": "At 0.0 Å the guest lies 2.3 Å off the site, beside or over the vacancy, rather than in it.", "rev-vdW-DF2": 0.1, "RPBE": 0.07, "BEEF-vdW": 0.07}, {"member": "Si at 0.0 and 4.4 Å in CoSi(100)", "note": "The clean slab may be a magnet, as its test with spin gave no usable energy.", "rev-vdW-DF2": 0.03, "RPBE": 0.0, "BEEF-vdW": -0.01, "r²SCAN+rVV10": -0.06}, {"member": "Si at 0.0 and 4.4 Å in tetragonal MoSi₂(112)", "rev-vdW-DF2": -0.6, "RPBE": -0.66, "r²SCAN+rVV10": -0.7}, {"member": "Si at 0.0 and 4.4 Å in tetragonal WSi₂(112)", "BEEF-vdW": -0.76}, {"member": "Si at 0.0 and 4.5 Å in IrSi(011)", "note": "The state at 1.5 Å has a whole plane of the film shifted sideways by 0.3 Å, so its energy may depend on the slab's size. The state at 4.5 Å has a whole plane of the film shifted sideways by 0.5 Å, so its energy may depend on the slab's size.", "rev-vdW-DF2": 0.02, "RPBE": 0.01, "r²SCAN+rVV10": -0.08}, {"member": "Si at 0.0 and 4.5 Å in hexagonal MoSi₂(10-11)", "BEEF-vdW": -0.6}, {"member": "Si at 0.0 and 4.5 Å in tetragonal MoSi₂(110)", "rev-vdW-DF2": -1.21, "BEEF-vdW": -1.27}, {"member": "Si at 0.0 and 4.6 Å in C54-TiSi₂(131)", "RPBE": 0.08, "BEEF-vdW": 0.07, "r²SCAN+rVV10": 0.14}, {"member": "Si at 0.0 and 4.6 Å in NiSi₂(111)", "note": "At 0.0 Å the guest lies 2.1 Å off the site, beside or over the vacancy, rather than in it.", "rev-vdW-DF2": 0.39}, {"member": "Si at 0.0 and 4.9 Å in NiSi(111)", "r²SCAN+rVV10": -0.4}, {"member": "Si at 0.0 and 5.0 Å in NiSi(010)"}, {"member": "Si at 0.0 and 5.0 Å in TiSi(210)", "r²SCAN+rVV10": -0.06}, {"member": "Si at 0.0 and 5.1 Å in PtSi(011)", "note": "The state at 0.0 Å is 0.02 eV lower with spin in rev-vdW-DF2, with a moment of 0.8 μB. Every method's energy includes that gain, and the structure wasn't relaxed with it."}, {"member": "Si at 0.0 and 5.1 Å in Ti₅Si₃(0001)", "RPBE": -0.38}, {"member": "Si at 0.0 and 5.4 Å in C49-TiSi₂(021)", "note": "The state at 0.0 Å isn't the lowest that was found. A structure with the guest over 2.4 Å from the site lies 0.28 eV lower, in rev-vdW-DF2 on the structures' mesh, and such structures weren't sought for themselves."}, {"member": "Si at 0.0 and 5.6 Å in ZrSi₂(021)", "note": "At 5.6 Å the guest lies 0.9 Å off the site, beside or over the vacancy, rather than in it. The state at 0.0 Å is 0.12 eV lower with spin in rev-vdW-DF2, with a moment of 1.6 μB. Every method's energy includes that gain, and the structure wasn't relaxed with it."}, {"member": "Si at 0.0 and 6.1 Å in CoSi₂(111)", "note": "At 0.0 Å the guest lies 2.0 Å off the site, beside or over the vacancy, rather than in it.", "RPBE": -0.09, "r²SCAN+rVV10": -0.05}, {"member": "Si at 0.4 and 5.4 Å in ScSi(010)", "note": "The state at 0.4 Å is 0.08 eV lower with spin in rev-vdW-DF2, with a moment of 2.7 μB. Every method's energy includes that gain, and the structure wasn't relaxed with it. The state at 2.1 Å has one of the film's atoms 1.4 Å off its site, so its energy includes that rearrangement. The state at 5.4 Å may be a magnet, as its test with spin gave no usable energy."}, {"member": "Si at 0.6 and 3.5 Å in δ-Ni₂Si(100)", "note": "The clean slab may be a magnet, as its test with spin gave no usable energy."}, {"member": "Ta at 0.0 and 4.6 Å in Ta(110)"}, {"member": "Ta at 0.6 and 3.7 Å in ε-TaN(10-11)"}, {"member": "Ta at 0.8 and 4.2 Å in TaSi₂(10-12)", "rev-vdW-DF2": -0.14}, {"member": "Ta at 1.3 and 4.0 Å in Al₃Ta(110)", "rev-vdW-DF2": -0.1, "RPBE": -0.07, "BEEF-vdW": -0.08}, {"member": "W at 0.0 and 4.4 Å in W(110)", "RPBE": -0.14}, {"member": "W at 0.0 and 4.6 Å in W(100)", "rev-vdW-DF2": -0.9, "BEEF-vdW": -0.9}, {"member": "W at 1.2 and 5.1 Å in tetragonal WSi₂(112)", "rev-vdW-DF2": -0.29, "BEEF-vdW": -0.3, "r²SCAN+rVV10": -0.38}, {"member": "Zr at 1.1 and 4.6 Å in ZrSi₂(021)", "rev-vdW-DF2": -0.04, "RPBE": -0.02, "BEEF-vdW": -0.04, "r²SCAN+rVV10": -0.03}]}]}